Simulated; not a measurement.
{"material": "amorphous SiO₂/largely crystalline HfO₂ with an oxide layer of 75% Dy and 25% Al", "family": "dipole layers between amorphous silica and largely crystalline hafnia", "design": {"dopant": "Dy", "codopant": "Al", "share": 25}, "added_cations_1e14_per_cm2": {"Al": 1.81, "Dy": 5.44}, "method": "Learned potentials made this structure. NEP89 quenched the two films, and PET-MAD relaxed them, and then, with every mass set to 25 u, melted the middle of the stack at 5000 K, held it at 3200 K for 4.5 ps, cooled it to 1400 K in 9 ps and then to 100 K, and relaxed it. r²SCAN in our DFT code at 500 eV (PAW, Γ point, dipole correction) then relaxed it for up to 12 steps, towards 0.12 eV/Å. Atoms tagged 0 stayed where the potentials put them, and those tagged 2 moved as one body. The undoped stacks' and crystalline oxides' values were calculated beforehand in our DFT code, with the same PAW files. A threshold shift is the vacuum step of a blank, which is the same stack with a layer of HfO₂, less this stack's. The learned potential is poor for open 4f shells, so it melted Y in place of Dy, and only the DFT relaxation tells the two apart. There Dy is trivalent, with its 4f electrons held in the core, so their levels are left out of the gap.", "check_against_measurements": "This method missed its check: for six elements, differences between mean shifts were 0.32 V off, where 0.25 was allowed and predicting no change gives 0.44. That supports a large change's direction, and not its size. The other quantities are unchecked. Measured with Al alone, in other stacks: +40 mV for each 10¹⁴/cm² (Suarez-Segovia et al., IEEE Electron Device Letters), and +0.12 V for 0.56 nm of its oxide (Zheng et al., IEEE Transactions on Electron Devices, 2022). Measured with Dy alone, in other stacks: about −0.25 V from a 1 nm cap, of which an unknown share reached the interface (Van Elshocht et al., Journal of Vacuum Science and Technology B 27, 209, 2009).", "limits": "There is no silicon channel, gate metal or fixed charge, and the layer was put at the interface by hand. The potentials have no explicit long-range electrostatics. PET-MAD's energies favour large dipoles more than r²SCAN's do, so it probably exaggerates differences between layers. The slab's free faces can set its gap. The melt's height is fixed by an assumed volume for each oxide, which the added thickness mostly repeats.", "note": "This is one small glass. Its step scatters from glass to glass by 0.6 to 1.2 V, depending on the layer, so only the mean of many is a prediction. A state's shares are as our DFT code divides it among the atoms, and another division would give other shares.", "caution": "Some of these results are doubtful; see the notes after them.", "zero_of_the_shifts": "The blank only adds HfO₂ to HfO₂, which should shift nothing, yet its vacuum step lies 0.26 ± 0.05 V from that of the stack with no layer, for an unknown cause. So the zero of these shifts is unsure by about that much, and those from the blank were mostly more negative than the measured ones.", "threshold_shift_of_all_cells_V": {"mean": -0.287, "standard_error": 0.082, "cells": 128, "mean_from_the_stack_with_no_layer": -0.023}, "r2SCAN": {"vacuum_step_hafnia_less_silica_eV": -1.032, "slab_gap_eV": 4.114, "highest_filled_state_shares": {"O": 0.95, "Si": 0.0, "Hf": 0.02, "Dy": 0.02, "Al": 0.01}, "lowest_empty_state_shares": {"O": 0.43, "Si": 0.0, "Hf": 0.57, "Dy": 0.0, "Al": 0.0}, "threshold_shift_V": -0.518, "largest_force_left_eV_per_angstrom": 0.15, "dopants": {"Al": {"effective_coordination_number": 3.94, "oxygen_bond_angstrom": 1.786, "share_of_its_oxygens_on_Si": 0.14, "share_of_its_oxygens_on_Hf": 0.71}, "Dy": {"effective_coordination_number": 5.12, "oxygen_bond_angstrom": 2.3, "share_of_its_oxygens_on_Si": 0.42, "share_of_its_oxygens_on_Hf": 0.58}}, "Si_O_Si_bridges": 43, "oxygens_on_one_Si": 10, "O_O_bonds": 0}, "structure_from_the_learned_potentials": {"cell_angstrom": [10.5, 10.5, 29.0], "elements": "O O Si O O O O O O O Si O O O Si Si O O Si Si O O Si Si O O Si O Si Si O Si Si Si Si Si O Si Si O Si O Si O O O O O Si O O O O O O Si O O O O O O O Si O O Si O O O O O Hf O O Hf O O O O O Hf Hf Hf O Hf O O O O Hf O O O Hf O O Hf Hf O O O O O O O Hf O O O Hf Hf Hf O O O O O O O O Hf O O O Hf Hf Hf O Hf O Hf O O Hf O O O O Hf Hf Hf O O O Dy Dy O Al O O O O Dy O Al O O O Dy Dy O Dy O", "tags": "01011101001011010000100101111100011100000000010100001111011111011111100021121221221111222221221111221121121221112112212122112112122221121122122111111111111111111111", "positions_angstrom": [[8.918, 8.432, 8.376], [3.358, 0.285, 12.121], [9.775, 1.052, 7.142], [8.068, 10.24, 10.117], [9.644, 8.19, 10.951], [5.717, 0.546, 11.04], [4.837, 8.443, 7.974], [10.298, 3.371, 13.634], [6.283, 1.078, 8.59], [0.777, 1.049, 6.555], [6.412, 7.902, 11.845], [5.702, 6.305, 5.546], [0.98, 10.442, 10.866], [4.762, 6.56, 9.941], [7.134, 6.383, 6.418], [1.785, 10.439, 12.301], [3.78, 4.45, 5.291], [2.109, 9.531, 5.43], [1.842, 8.138, 6.272], [5.511, 2.351, 7.944], [7.425, 8.488, 12.913], [2.535, 3.349, 7.245], [4.111, 5.93, 5.942], [7.872, 3.881, 10.389], [6.579, 3.515, 7.722], [1.552, 5.989, 11.756], [0.524, 1.252, 9.965], [4.03, 4.851, 11.773], [8.175, 8.978, 14.263], [8.509, 8.674, 9.932], [4.159, 5.885, 7.566], [8.142, 3.76, 7.444], [2.794, 3.078, 8.814], [8.062, 1.033, 15.441], [2.401, 4.741, 11.315], [0.694, 2.61, 12.586], [8.94, 2.442, 6.843], [2.239, 0.499, 6.128], [9.228, 8.556, 6.786], [8.087, 7.658, 6.016], [5.133, 6.892, 8.409], [8.111, 5.044, 6.419], [3.501, 2.99, 5.98], [4.367, 2.756, 9.013], [4.866, 2.257, 6.47], [0.045, 2.336, 11.098], [2.849, 6.98, 5.623], [6.319, 4.463, 10.33], [3.508, 9.333, 8.304], [3.264, 0.193, 7.41], [6.653, 6.576, 7.96], [2.259, 8.384, 7.841], [7.1, 7.922, 10.371], [2.11, 3.469, 12.343], [1.747, 8.993, 13.1], [4.46, 10.068, 11.196], [0.204, 7.961, 6.328], [2.385, 4.336, 9.758], [7.632, 2.27, 10.575], [6.082, 6.338, 12.208], [4.998, 8.703, 11.881], [7.204, 8.598, 15.532], [8.663, 4.085, 8.955], [6.965, 0.9, 10.067], [3.641, 9.728, 9.843], [8.523, 4.521, 11.688], [5.34, 5.507, 11.02], [1.873, 1.84, 9.294], [2.315, 9.335, 18.919], [9.102, 10.183, 6.533], [2.8, 1.732, 5.198], [9.939, 0.973, 8.762], [10.3, 8.008, 23.376], [5.012, 0.064, 20.164], [7.123, 7.55, 18.555], [6.8, 2.76, 23.378], [1.681, 6.139, 20.198], [1.553, 4.053, 23.75], [3.3, 1.285, 21.988], [3.904, 9.933, 14.962], [10.298, 9.259, 21.792], [3.3, 2.759, 23.376], [5.544, 9.631, 16.347], [0.082, 2.244, 20.052], [6.681, 2.57, 18.125], [5.4, 6.496, 18.272], [8.55, 1.614, 23.802], [3.3, 6.536, 21.99], [6.801, 6.535, 21.99], [8.548, 9.303, 23.75], [8.55, 5.422, 22.277], [8.557, 2.565, 15.389], [10.301, 6.537, 21.986], [1.549, 1.612, 23.8], [5.527, 3.242, 16.488], [1.562, 0.78, 16.273], [4.218, 4.836, 17.041], [10.412, 5.738, 18.993], [3.3, 8.009, 23.377], [5.05, 1.613, 23.802], [6.593, 10.147, 18.025], [9.416, 4.742, 17.622], [10.299, 1.286, 21.99], [1.632, 0.946, 20.254], [4.937, 7.833, 19.936], [5.05, 6.863, 23.802], [2.946, 7.848, 20.031], [6.799, 9.258, 21.794], [10.299, 4.01, 21.796], [9.568, 8.206, 14.391], [6.585, 9.1, 19.714], [8.113, 1.062, 18.462], [6.801, 8.008, 23.377], [4.836, 7.804, 16.804], [6.768, 5.107, 17.635], [5.046, 4.053, 23.751], [8.546, 4.055, 23.752], [3.898, 2.515, 15.461], [6.8, 1.286, 21.99], [8.22, 10.355, 20.065], [8.552, 6.862, 23.802], [5.05, 0.172, 22.277], [8.626, 5.381, 20.114], [3.592, 2.671, 18.768], [3.3, 4.009, 21.792], [2.935, 4.519, 18.975], [7.16, 4.115, 19.48], [1.549, 0.173, 22.275], [5.186, 5.029, 19.858], [5.05, 5.423, 22.278], [5.049, 9.303, 23.75], [8.548, 0.174, 22.277], [6.8, 4.008, 21.794], [3.314, 6.623, 18.46], [3.411, 0.735, 19.188], [1.548, 9.303, 23.748], [1.947, 4.953, 15.141], [1.093, 3.783, 19.482], [3.3, 9.257, 21.793], [10.3, 2.759, 23.378], [2.723, 6.439, 16.393], [1.549, 5.423, 22.278], [1.549, 6.862, 23.802], [6.435, 1.077, 15.732], [1.827, 8.202, 15.98], [0.55, 9.755, 17.268], [0.106, 7.377, 12.6], [8.83, 0.246, 16.657], [3.22, 0.91, 15.847], [9.124, 5.436, 15.026], [5.978, 4.134, 14.789], [3.543, 6.875, 14.493], [4.126, 0.386, 17.319], [3.738, 4.501, 14.12], [1.5, 5.204, 17.574], [2.864, 8.54, 14.526], [10.077, 7.422, 17.996], [10.177, 1.121, 18.493], [1.177, 1.158, 13.176], [8.403, 6.651, 16.73], [0.081, 3.972, 15.895], [8.322, 0.107, 14.119], [8.092, 4.087, 13.785], [8.539, 2.604, 19.872]]}, "structure_after_r2SCAN": {"cell_angstrom": [10.5, 10.5, 29.0], "elements": "O O Si O O O O O O O Si O O O Si Si O O Si Si O O Si Si O O Si O Si Si O Si Si Si Si Si O Si Si O Si O Si O O O O O Si O O O O O O Si O O O O O O O Si O O Si O O O O O Hf O O Hf O O O O O Hf Hf Hf O Hf O O O O Hf O O O Hf O O Hf Hf O O O O O O O Hf O O O Hf Hf Hf O O O O O O O O Hf O O O Hf Hf Hf O Hf O Hf O O Hf O O O O Hf Hf Hf O O O Dy Dy O Al O O O O Dy O Al O O O Dy Dy O Dy O", "tags": "01011101001011010000100101111100011100000000010100001111011111011111100021121221221111222221221111221121121221112112212122112112122221121122122111111111111111111111", "positions_angstrom": [[8.918, 8.432, 8.376], [3.276, 0.124, 12.108], [9.775, 1.052, 7.142], [8.019, 10.223, 10.144], [9.661, 8.18, 10.97], [5.654, 0.614, 11.041], [4.837, 8.443, 7.974], [10.107, 3.301, 13.52], [6.283, 1.078, 8.59], [0.777, 1.049, 6.555], [6.509, 7.834, 11.841], [5.702, 6.305, 5.546], [0.939, 10.421, 10.754], [4.756, 6.603, 9.94], [7.134, 6.383, 6.418], [1.671, 10.37, 12.206], [3.78, 4.45, 5.291], [2.109, 9.531, 5.43], [1.842, 8.138, 6.272], [5.511, 2.351, 7.944], [7.699, 8.201, 12.879], [2.535, 3.349, 7.245], [4.111, 5.93, 5.942], [7.82, 3.907, 10.349], [6.579, 3.515, 7.722], [1.321, 5.996, 11.714], [0.526, 1.264, 9.925], [3.876, 4.949, 11.711], [7.97, 9.098, 14.238], [8.538, 8.667, 9.945], [4.159, 5.885, 7.566], [8.142, 3.76, 7.444], [2.794, 3.078, 8.814], [7.66, 1.154, 15.14], [2.234, 4.798, 11.256], [0.592, 2.601, 12.51], [8.94, 2.442, 6.843], [2.239, 0.499, 6.128], [9.228, 8.556, 6.786], [8.087, 7.658, 6.016], [5.133, 6.892, 8.409], [8.111, 5.044, 6.419], [3.501, 2.99, 5.98], [4.367, 2.756, 9.013], [4.866, 2.257, 6.47], [-0.014, 2.346, 11.011], [2.849, 6.98, 5.623], [6.232, 4.438, 10.344], [3.508, 9.333, 8.304], [3.264, 0.193, 7.41], [6.653, 6.576, 7.96], [2.259, 8.384, 7.841], [7.145, 7.863, 10.355], [1.978, 3.511, 12.282], [1.462, 8.938, 12.98], [4.476, 10.038, 11.22], [0.204, 7.961, 6.328], [2.314, 4.353, 9.707], [7.598, 2.296, 10.584], [6.051, 6.298, 12.198], [5.179, 8.759, 11.952], [6.785, 8.666, 15.26], [8.663, 4.085, 8.955], [6.936, 0.91, 10.088], [3.692, 9.667, 9.851], [8.508, 4.651, 11.565], [5.252, 5.508, 11.011], [1.899, 1.828, 9.287], [2.003, 9.331, 18.59], [9.102, 10.183, 6.533], [2.8, 1.732, 5.198], [9.939, 0.973, 8.762], [9.89, 8.012, 23.059], [4.604, 0.064, 19.85], [6.789, 7.572, 18.212], [6.389, 2.764, 23.061], [1.264, 6.199, 19.9], [1.142, 4.057, 23.433], [2.889, 1.288, 21.671], [3.564, 9.988, 14.73], [9.888, 9.263, 21.475], [2.889, 2.762, 23.059], [5.155, 9.679, 16.092], [-0.316, 2.228, 19.735], [6.283, 2.556, 17.888], [5.067, 6.49, 17.964], [8.14, 1.618, 23.485], [2.889, 6.539, 21.673], [6.39, 6.538, 21.673], [8.138, 9.307, 23.433], [8.14, 5.426, 21.96], [8.185, 2.674, 15.141], [9.89, 6.541, 21.669], [1.138, 1.616, 23.483], [5.275, 3.278, 16.198], [1.213, 0.841, 15.986], [3.93, 4.937, 16.58], [10.021, 5.758, 18.72], [2.89, 8.012, 23.06], [4.639, 1.616, 23.485], [6.224, 10.182, 17.744], [9.075, 4.905, 17.208], [9.889, 1.29, 21.672], [1.214, 0.93, 19.946], [4.595, 7.821, 19.638], [4.64, 6.866, 23.485], [2.59, 7.866, 19.713], [6.388, 9.262, 21.476], [9.888, 4.013, 21.479], [9.383, 8.548, 14.803], [6.206, 9.103, 19.401], [7.735, 1.082, 18.181], [6.391, 8.011, 23.06], [4.452, 7.893, 16.603], [6.41, 5.058, 17.377], [4.635, 4.057, 23.434], [8.136, 4.058, 23.435], [3.58, 2.592, 15.21], [6.39, 1.289, 21.673], [7.846, 10.364, 19.773], [8.142, 6.866, 23.485], [4.639, 0.176, 21.96], [8.222, 5.367, 19.784], [3.147, 2.689, 18.492], [2.889, 4.012, 21.475], [2.534, 4.507, 18.784], [6.734, 4.084, 19.229], [1.138, 0.177, 21.958], [4.776, 5.018, 19.568], [4.639, 5.427, 21.961], [4.639, 9.306, 23.433], [8.138, 0.178, 21.96], [6.389, 4.011, 21.477], [2.983, 6.565, 18.209], [2.999, 0.717, 18.875], [1.137, 9.307, 23.431], [1.594, 5.074, 14.861], [0.667, 3.817, 19.235], [2.89, 9.261, 21.476], [9.89, 2.762, 23.061], [2.391, 6.448, 16.174], [1.138, 5.427, 21.961], [1.138, 6.866, 23.485], [6.049, 1.199, 15.449], [1.527, 8.225, 15.736], [0.064, 9.741, 16.711], [-0.232, 7.198, 12.736], [8.407, 0.305, 16.32], [2.871, 0.996, 15.573], [9.017, 5.697, 14.559], [5.759, 4.178, 14.509], [3.31, 6.911, 14.309], [3.779, 0.476, 17.039], [3.522, 4.605, 14.002], [1.164, 5.176, 17.322], [2.606, 8.541, 14.343], [9.752, 7.472, 17.751], [9.78, 1.197, 18.129], [1.123, 1.147, 13.055], [8.163, 6.796, 16.424], [-0.135, 4.038, 15.658], [7.905, 0.183, 13.824], [7.858, 4.226, 13.575], [8.15, 2.603, 19.599]]}, "notes_on_the_results": {"known_limit": "Where our DFT code holds a lanthanide's 4f shell in the core, it uses pslibrary's PAW files with an added f projector. That projector was set by agreement with VASP, so a repeat in VASP isn't wholly independent. "}, "run_times": ["melt and quench of 2 cells with the learned potential PET-MAD, 64 runs (164 atoms): 2,226 to 5,604 s each on 4 vCPUs (AMD EPYC, Intel Xeon).", "r²SCAN relaxation in our DFT code, 128 runs (164 atoms): 126 to 999 s each on 16 vCPUs (AMD EPYC, Intel Xeon).", "HSE06 single point in our DFT code, 4 runs (164 atoms): 630 to 1,630 s each on 16 vCPUs (AMD EPYC, Intel Xeon)."]}